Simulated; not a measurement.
{"formula": "GdRh", "space_group": "Pm-3m", "property": "relaxed structure and ground state", "method": {"name": "r²SCAN+D3", "program": "dft", "in_general": "The crystal is relaxed with density functional theory in a plane-wave PAW code, using r²SCAN+D3, with spin. That is r²SCAN, a meta-GGA functional, with the D3(BJ) correction for dispersion forces. DFT starts from a learned potential's guess (PET-MAD or PET-OMat) where that lies near the starting structure, and from the starting structure too where the guess goes far. A few collinear magnetic orders are tried wherever a moment survives, and the relaxation keeps the starting symmetry unless such an order lowers it. All this is at 0 K, for perfectly ordered crystals, without zero-point energy, spin–orbit coupling or a Hubbard U. D3 adds an attraction between pairs of atoms, whose strength goes by their elements and their numbers of neighbours. It is used with Becke–Johnson damping and without its three-body term. D4 has one, but its pair terms differ too, since they depend on charges and have other fitted numbers. In the binding between layers, chains or molecules, that difference outweighed the triples in about half of 38 crystals that we compared. For some elements the pairs' strength can change abruptly with the number of neighbours, which put steps of up to 75 meV per atom in the energies of their measured crystals as we scaled the cells. Such steps turned up with Cr, Mn, Fe, Co, Ni, Ge, Mo, Tc, Ru, Pd, In, Sn, W, Re, Tl and Pb, though seldom with some of them."}, "structure": {"cell": {"a": 3.424}, "sites": [["Gd", "1a", 0, 0, 0], ["Rh", "1b", 0.5, 0.5, 0.5]], "relaxed_in": "r²SCAN+D3", "starting_structure": "a measured one from the Crystallography Open Database", "before_relaxation": {"space_group": "Pm-3m", "cell": {"a": 3.435}, "sites": [["Gd", "1a", 0, 0, 0], ["Rh", "1b", 0.5, 0.5, 0.5]]}}, "values": {"volume_Å3_per_atom": 20.08, "density_g_per_cm3": 10.76, "formation_energy_eV_per_atom": -0.79, "band_gap_eV": 0.0, "magnetic_order": "ferromagnetic", "net_spin_moment_μB_per_formula_unit": 6.96, "largest_atomic_spin_moment_μB": 7.08}, "measured": ["Measured at an unlisted temperature: a = 3.435 Å (Zeitschrift für Metallkunde 64, 197, 1973; COD 1523669). The relaxed volume is 1.0% smaller."], "notes_on_the_results": {"notes": ["Relaxed GdRh: space group Pm-3m, 2 atoms in the primitive cell, 20.08 Å³ per atom, 10.76 g/cm³", "Neighbours: Gd has 8 Rh at 2.97 Å and 6 Gd at 3.42 Å. Rh has 8 Gd at 2.97 Å and 6 Rh at 3.42 Å.", "Formation energy: −0.790 eV per atom, from ferromagnetic hcp Gd (space group P6_3/mmc) and fcc Rh (space group Fm-3m).", "Magnetism: ferromagnetic, with a net moment of 6.96 μB per formula unit (μ₀M = 2.020 T). The moments within atomic spheres, whose radii are about 0.4 of each atom's shortest bond and so grow with it, are Gd 7.08, Rh −0.33 μB. The opposed moments on Rh are too small to count in the order's name, and over 0.5 μB they would make it ferrimagnetic.", "This is the lowest state found from nine collinear starts. On the structure relaxed from parallel spins, rougher runs with fewer k-points give the states these energies in meV per Gd, by the share of pairs that are opposed: parallel, 0; half of Gd–Gd at 3.42 Å and 3/4 of Gd–Rh at 2.97 Å (0.2 μB on Rh), +8.3; 2/3 of Gd–Gd at 3.42 Å (no moment on Rh), +12.2. With each relaxed and with the full k-points, the best other state of short period lies 10.4 meV per Gd higher. An order that turns over less often, as with two layers up and two down, or unevenly, as with one spin in four, lies closer to parallel spins, at +7.6 meV per Gd with the full k-points, but isn't counted as the best other state. The list leaves out further states, from +13.2 up.", "Band gap (r²SCAN+D3): none, so it is a metal. The density of states at the Fermi level, averaged over about 0.1 eV, is 0.42 per eV per atom. Its spin polarisation is 2%, in favour of the majority spin."]}, "run_times": {"this_calculation": ["r²SCAN+D3 single point, 13 runs (spin-polarised): from 3 s (2 atoms, 256 k-points) to 61 s (8 atoms, 11×11×11 k-mesh) on 4 vCPUs (AMD EPYC), summing to 4.8 min.", "r²SCAN+D3 relaxation, 2 runs (2 atoms, spin-polarised): 21 s (2,000 k-points, 5 steps) and 45 s (5,324 k-points, 4 steps) on 4 vCPUs (AMD EPYC).", "r²SCAN+D3 relaxation (4 atoms, 2,662 k-points, spin-polarised, 7 steps): 2.0 min on 16 vCPUs (Intel Xeon).", "r²SCAN+D3 single point with band energies (2 atoms, 5,324 k-points, bands at 190 k-points, spin-polarised): 19 s on 4 vCPUs (AMD EPYC).", "s-dftd3, D3 dispersion energies at several volumes (2 atoms): 1 s on 4 vCPUs (AMD EPYC).", "Together these used 58 vCPU-minutes."]}}